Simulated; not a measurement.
{"formula": "Sn5Sb", "space_group": "P6/mmm", "property": "Bader charges", "method": {"name": "r²SCAN, with Bader's analysis of the density", "program": "our DFT code", "known_error": "In our tests on over 100 crystals, our DFT code's and VASP's mean charges of an element differed by 0.01 e in the median, and by about 0.3 e at most, in perchlorates, where our DFT code's match a calculation with all the electrons."}, "notes": ["Sites are numbered by element in the order of the structure's list, and are given only where an element's atoms differ by 0.05 e or more.", "A Bader charge is not an oxidation state: in a salt it's usually smaller, and in an alloy it also counts how the atoms share the space.", "Our own script averages the atoms' charges, and gives any maximum of the density on a bond between two like atoms of a non-metal or metalloid to those atoms.", "Electrons between the atoms, as in an electride, count as an atom's unless the density has a maximum there.", "The values leave out spin–orbit coupling.", "The remaining notes are on the crystal's structure and ground state.", "r²SCAN puts grey tin, the reference for Sn, about 0.1 eV per atom too far below white tin, the metal (against the real difference in Mehl et al., arXiv:2010.07168). So a metal's formation energy can be about 0.1 eV too high for each Sn atom, as our fit to measured intermetallics also finds, with a wide scatter. That changes its energy above the hull only where elemental Sn is a competing phase."], "structure": {"cell": {"a": 5.626, "c": 6.117}, "sites": [["Sn", "1a", 0, 0, 0], ["Sn", "2c", "1/3", "2/3", 0], ["Sn", "2d", "1/3", "2/3", 0.5], ["Sb", "1b", 0, 0, 0.5]], "relaxed_in": "r²SCAN", "starting_structure": "a calculated one from the Alexandria database"}, "values": {"mean_charges_e": {"Sn": 0.06, "Sb": -0.32}, "charges_of_unlike_sites_e": {"Sn1": 0.13, "Sn2": 0.0, "Sn3": 0.09}, "mean_basin_volumes_Å3": {"Sn": 27.4, "Sb": 30.5}}, "ground_state": {"method": "r²SCAN", "program": "our DFT code", "energy_above_hull_meV_per_atom": 143, "magnetic_order": "none"}, "run_times": {"this_property": ["Our DFT code, r²SCAN single point with Bader charges (6 atoms, 648 k-points): 15 s on 4 vCPUs (AMD EPYC)."]}}